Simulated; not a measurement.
{"title": "A matched pair for the selective deposition of Co: Co(iPr-amd)₂, with no inhibitor, on Cu(111) and on SiOCH", "precursor": "Co(iPr-amd)₂ [bis(N,N'-diisopropylacetamidinato)cobalt]", "co-reactant": "H₂ [hydrogen]", "series": ["Selective deposition: each precursor, with no inhibitor, on two surfaces. The first is bare Cu(111), and the second is methylated amorphous SiO₂ (a model of SiOCH), with 2.8 Si–CH₃ and 1.4 OH per nm²"], "method": "Plane-wave PAW DFT, on periodic slabs. Learned potentials quenched any glass and proposed the poses and paths, and r²SCAN+rVV10 refined the lowest, so it gives the structures, bond lengths and charges. The other functionals' energies are single points on those structures, with hybrids only where the slab has a gap. A lower pose or path may exist, and only a few sorts of first reaction were searched.", "known_errors": "Such calculations failed our test of whether they predict a measured selectivity. A kinetic rule, which we fixed beforehand, turned their energies into a call of growth on one surface, on the other, or with no selectivity. It was right for 22 of 50 published cases (44%), where always saying “no selectivity” is right for 25. Of the 25 selective cases it got 6 and had 3 backwards, and it called 9 of the other 25 selective. Where all the functionals agreed it was right for 19 of 38. On 24 further cases it got 11, as does that same guess. This tests the slabs, the energies and that rule together, and says nothing of any one energy's accuracy. The simpler comparisons of rates that are given here weren't tested themselves, and neither they nor the methods' agreement should be read as a forecast of whether or where a film grows. Each surface is one small, ideal patch, which is taken to stay as it is. A rate is that of the most reactive site that was found, however scarce, so a face with few such sites can seem as reactive as one with many. Steps, grain boundaries, dirt, later reactions, the precursor's decomposition in the gas and the growth of nuclei are left out, so a ratio of first steps' rates isn't a film's selectivity. This method's transition states missed our check against measurements: r²SCAN+rVV10 put 18 of 19, mostly of small molecules on silicon and metals, lower against the gas than experiments do, and was off by 0.38 eV on average (76% of their mean size, or 3.7 decades in a rate at 250 °C), and rev-vdW-DF2 by 0.30 eV (59%). A second check judged r²SCAN+rVV10's mean errors by pass marks that we fixed beforehand. Its measurements are mostly of small molecules, and its desorptions mostly of weakly bound ones, near 200 K. The 55 free-energy barriers to desorption from metals were 22% off, mostly too high, which passes, but is no better than guessing one value for all (rev-vdW-DF2 was 30% off, mostly too low, and misses). Without Au and Ag r²SCAN+rVV10's error is 32%, which would miss. The 31 on bare oxides and graphite were 18% off, which passes (rev-vdW-DF2 was 29% off, and misses). The 20 prefactors of desorption were 1.5 decades off, mostly too high, which only just passes, but is no better than guessing one value for all. The 16 free-energy barriers to a first reaction on metals were 26% off, mostly too low, which misses (rev-vdW-DF2 was 26% off, mostly too low, and misses). The 14 free-energy barriers to a layer's decomposition on metals were 51% off, mostly too high, which misses, and is no better than guessing one value for all (rev-vdW-DF2 was 50% off, and misses). The worst was four times too high, in a perfect layer that left its fragments no free site, and 3 more layers gave no value. The 10 chances that a precursor reacts at a collision were 4.2 decades off, too high in 8, which misses, and is no better than guessing one value for all (rev-vdW-DF2 was 4.0 decades off, too high in 8, and misses). About half of those references are our estimates from the dose that saturates a face, whereas the calculation is for its best site. The 12 chances that H₂ or CH₄ reacts at a collision with a metal were 1.6 decades off, too high in 12, which passes (rev-vdW-DF2 was 1.0 decades off, too high in 10, and passes). The 43 full layers' densities were 27% off, which misses. On metals the outcome was right for 42 of 43 molecules that react on heating, and 18 of 27 that leave whole, which misses. Another 5 of its slowest cases hadn't ended. No rate was checked for a precursor of Mo, Ru or Hf, on a native oxide, or for any precursor on a layer. The SiOCH slab may not be in its lowest form. ", "definitions": "Energies are electronic ones, in eV, with no zero-point term. A binding energy, a top and a reaction energy count from the surface and the molecule apart, and are negative where they lie lower. A reaction's top is its highest saddle, or what stands in for one, and its products may lie higher still. Its barrier is that top above the whole molecule's bound state, as it's given. No barrier was searched between that state and the gas or a path's start, so the desorption barrier is taken as the binding's size. A reaction's values are those of the site where its path was followed, and its product may lie lower at another. A table of the fastest reaction's rates takes each method's own fastest at each temperature. A star marks what is bound to the surface, and ·H a molecule or ligand that has taken up a hydrogen.", "rates": {"about": "Rates are by transition-state theory, from each named method's energies on r²SCAN+rVV10's structures, with a value for each temperature. The spread is the range of the methods' logarithms. rev-vdW-DF2 and optB88-vdW are close kin, so their agreement shows little. Gases are ideal, with their translation, rigid rotation, symmetry number and spin. Calculated vibrations are r²SCAN+rVV10's harmonic ones, of the whole molecule and of the surface's light atoms that it engages. A small imaginary one counts as real, and any under 50 cm⁻¹ is raised to that. Every site is taken to cover 0.2 nm², to match the calculated one, to ignore its neighbours and to trap each molecule that strikes it while it's empty. Desorption follows from that by detailed balance. “At once” marks a constant over kT/h, about 10¹³ s⁻¹, where this theory fails and no spread is given. A reaction's rate is how fast an unreacted site is converted for good, if that were its only reaction. A product can fall back until its by-product leaves, or until a further step uses it up, which is assumed to take a second. Only the time that a site spends unreacted is counted, so a rate can exceed that step's. An H atom that splits off an arriving molecule on a metal is assumed not to return. The rate includes the wait for a molecule, so it can't exceed the collisions, and methods that all reach that limit may still differ on the barrier. Tunnelling, other conformers and a weakly bound molecule's free gliding are left out, so the spread isn't the whole error. These are single steps on an ideal face, and not rates of growth.", "celsius": [150, 250, 350], "pressures_Pa": {"precursor": 10, "co-reactant": 100}}, "surfaces": {"Cu(111)": {"is": "bare Cu(111)", "work_function_eV": {"r²SCAN+rVV10": 4.94}}, "SiOCH": {"is": "methylated amorphous SiO₂ (a model of SiOCH), with 2.8 Si–CH₃ and 1.4 OH per nm²", "note": "This is one patch of 1.5 nm² of one glass, whose sites differ from each other and from other patches'. It has strained small rings, and hollows about 5 Å deep. Its methyls are all on top, where a real low-k film also has them inside, and often pores.", "slab's_band_edges_from_the_vacuum_eV": {"r²SCAN+rVV10": {"highest_filled": -7.73, "lowest_empty": -1.43}, "HSE06-D3(BJ)": {"highest_filled": -8.57, "lowest_empty": -1.24}}}}, "precursor_on_the_clean_surfaces": {"Cu(111)": {"cell": "1.48 nm², 108 atoms before the gas, 3×3 k-points and 510 eV", "doubts": ["Some of these results are doubtful; see the notes after them."], "whole_molecule": {"held_by": "2 bonds between its N and the face's Cu and 2 bonds between its Co and the face's Cu", "shortest_distances_Å": {"its N to the face's Cu": 2.09, "its Co to the face's Cu": 2.5}, "its_most_stretched_bond": "Co–N, by 26%", "bader_charge_of_the_bound_molecule_e": -0.23, "binding_energy_eV": {"r²SCAN+rVV10": -2.05, "rev-vdW-DF2": -1.59, "optB88-vdW": -1.91, "spread": "0.46 eV (22%)"}, "vibrations": "calculated", "desorption": {"log10_prefactor_per_second_at_250_C": 23.2, "log10_rate_constant_per_second": {"r²SCAN+rVV10": [-0.9, 3.7, 6.8], "rev-vdW-DF2": [4.6, 8.2, 10.6], "optB88-vdW": [0.7, 5.0, 7.9], "spread": [5.5, 4.5, 3.8]}}}, "fastest_reaction_by_r²SCAN+rVV10_at_250_C": {"equation": "Co(iPr-amd)₂ → C₁₆H₃₃CoN₄* + H*, by C–H scission", "doubts": ["Some of these results are doubtful; see the notes after them."], "sort": "scission of one of its C–H bonds", "lengths_at_its_top_Å": {"C–H, parting": 1.71}, "bader_charge_of_the_gas's_atoms_at_its_end_e": -0.07, "barrier_eV": {"r²SCAN+rVV10": 0.89, "rev-vdW-DF2": 0.91, "optB88-vdW": 0.94, "spread": "0.05 eV (6%)"}, "top_eV": {"r²SCAN+rVV10": -1.16, "rev-vdW-DF2": -0.68, "optB88-vdW": -0.97, "spread": "0.48 eV (41%)"}, "reaction_energy_eV": {"r²SCAN+rVV10": -1.57, "rev-vdW-DF2": -1.16, "optB88-vdW": -1.46, "spread": "0.41 eV (26%)"}, "vibrations": "calculated", "log10_prefactor_per_second_at_250_C": 13.5, "notes_on_the_results": {"doubts": ["By r²SCAN+rVV10 at 250 °C its H could return within a second, so its rate holds only if that H is carried off."]}}, "log10_rate_of_the_fastest_reaction_per_site_per_second": {"r²SCAN+rVV10": [3.9, 4.1, 3.9], "rev-vdW-DF2": [3.5, 1.9, 0.7], "optB88-vdW": [3.6, 4.0, 3.0], "spread": [0.4, 2.2, 3.2]}, "other_reactions": [{"equation": "Co(iPr-amd)₂ → Co(iPr-amd)* + iPr-amd*", "notes_on_the_results": {"doubts": ["No path was found."]}}], "notes_on_the_results": {"doubts": ["The bound molecule has a bond far longer than in the gas (Co–N, by 26%), so it's only loosely called whole.", "The lowest pose, at -1.96 eV in r²SCAN+rVV10, has one of the molecule's own bonds open. It isn't taken as the bound molecule, as a reaction's path opens such a bond on its way. That can be easy, and a molecule that settles in that pose is held more firmly, and may face higher barriers, than is given.", "No result was reached for scission of its Co–iPr-amd bond, which might be fast."]}}, "SiOCH": {"cell": "1.45 nm², 109 atoms before the gas, 1×1 k-points and 540 eV", "whole_molecule": {"held_by": "1 hydrogen bond between its N and the face's H", "shortest_distances_Å": {"its N to the face's H": 1.75}, "bader_charge_of_the_bound_molecule_e": 0.07, "binding_energy_eV": {"r²SCAN+rVV10": -1.1, "rev-vdW-DF2": -1.04, "optB88-vdW": -1.45, "HSE06-D3(BJ)": -1.2, "ωB97M-V": -1.18, "spread": "0.41 eV (37%)"}, "vibrations": "calculated", "desorption": {"log10_prefactor_per_second_at_250_C": 20.2, "log10_rate_constant_per_second": {"r²SCAN+rVV10": [8.2, 10.5, 12.1], "rev-vdW-DF2": [8.9, 11.1, 12.6], "optB88-vdW": [4.1, 7.2, 9.2], "HSE06-D3(BJ)": [7.0, 9.5, 11.2], "ωB97M-V": [7.3, 9.8, 11.4], "spread": [4.8, 3.9, 3.4]}}}, "fastest_reaction_by_r²SCAN+rVV10_at_250_C": {"equation": "O–H* + Co(iPr-amd)₂ → O–Co(iPr-amd)* + HiPr-amd", "sort": "exchange of its iPr-amd with the face's O–H", "lengths_at_its_top_Å": {"O–H, parting": 1.08, "H–N, forming": 1.47, "Co–O, forming": 2.4}, "barrier_eV": {"r²SCAN+rVV10": 0.2, "rev-vdW-DF2": 0.3, "optB88-vdW": 0.2, "HSE06-D3(BJ)": 0.19, "ωB97M-V": 0.17, "spread": "0.13 eV (65%)"}, "top_eV": {"r²SCAN+rVV10": -0.9, "rev-vdW-DF2": -0.73, "optB88-vdW": -1.24, "HSE06-D3(BJ)": -1.01, "ωB97M-V": -1.01, "spread": "0.51 eV (57%)"}, "reaction_energy_with_the_by_product_in_the_gas_eV": {"r²SCAN+rVV10": -0.41, "rev-vdW-DF2": -0.45, "optB88-vdW": -0.7, "HSE06-D3(BJ)": -0.5, "ωB97M-V": -0.47, "spread": "0.29 eV (71%)"}, "desorption_barrier_of_the_by_product_eV": {"r²SCAN+rVV10": 1.25, "rev-vdW-DF2": 0.97, "optB88-vdW": 1.3, "HSE06-D3(BJ)": 1.27, "ωB97M-V": 1.36, "spread": "0.39 eV (31%)"}, "vibrations": "calculated", "log10_prefactor_per_second_at_250_C": 11.8}, "log10_rate_of_the_fastest_reaction_per_site_per_second": {"r²SCAN+rVV10": [4.1, 3.7, 2.5], "rev-vdW-DF2": [3.7, 2.2, 1.1], "optB88-vdW": [4.1, 4.1, 4.0], "HSE06-D3(BJ)": [4.1, 4.0, 3.3], "ωB97M-V": [4.1, 4.0, 3.3], "spread": [0.4, 1.9, 2.9]}}}, "co_reactant_on_the_clean_surface": {"Cu(111)": {"cell": "0.88 nm², 64 atoms before the gas, 4×4 k-points and 510 eV", "whole_molecule": {"held_by": "no bond or hydrogen bond, going by distances", "shortest_distances_Å": {"its H to the face's Cu": 2.99}, "bader_charge_of_the_bound_molecule_e": -0.01, "binding_energy_eV": {"r²SCAN+rVV10": -0.04, "rev-vdW-DF2": -0.04, "optB88-vdW": -0.06, "spread": "0.02 eV"}, "vibrations": "calculated", "desorption": {"log10_prefactor_per_second_at_250_C": 11.4, "log10_rate_constant_per_second": {"r²SCAN+rVV10": [11.9, 11.8, 11.7], "rev-vdW-DF2": [12.0, 11.9, 11.8], "optB88-vdW": [11.8, 11.7, 11.6], "spread": [0.2, 0.2, 0.2]}}}, "fastest_reaction_by_r²SCAN+rVV10_at_250_C": {"equation": "H₂ → H* + H*", "doubts": ["Some of these results are doubtful; see the notes after them."], "sort": "scission of its H–H bond", "lengths_at_its_top_Å": {"H–H, parting": 0.91}, "bader_charge_of_the_gas's_atoms_at_its_end_e": -0.6, "barrier_eV": {"r²SCAN+rVV10": 0.37, "rev-vdW-DF2": 0.57, "optB88-vdW": 0.68, "spread": "0.31 eV (84%)"}, "top_eV": {"r²SCAN+rVV10": 0.33, "rev-vdW-DF2": 0.53, "optB88-vdW": 0.62, "spread": "0.29 eV (88%)"}, "reaction_energy_eV": {"r²SCAN+rVV10": -0.73, "rev-vdW-DF2": -0.38, "optB88-vdW": -0.28, "spread": "0.45 eV (62%)"}, "vibrations": "calculated", "log10_prefactor_per_second_at_250_C": 9.6, "notes_on_the_results": {"doubts": ["By r²SCAN+rVV10 at 250 °C its H could return within a second, so its rate holds only if that H is carried off.", "Its reaction energy is that of a lower form of the product, to which no way was calculated."]}}, "log10_rate_of_the_fastest_reaction_per_site_per_second": {"r²SCAN+rVV10": [0.7, 1.4, 1.8], "rev-vdW-DF2": [-1.7, -0.6, 0.2], "optB88-vdW": [-2.8, -1.5, -0.6], "spread": [3.5, 2.9, 2.4]}}}, "comparison": {"about": "These are calculated steps on ideal slabs, and no forecast of whether or where a film grows, even where the methods agree. A rule that we built on such steps called 22 of 50 published cases of selective deposition rightly (44%), where always saying “no selectivity” gets 25. What follows comes from the same states as the rates above. The precursor's uptake is how often an empty site gains it for at least a second. Where the bound molecule stays that long, every collision is assumed to count, less any that a calculated saddle before that state turns back. Otherwise it's the collisions times the chance of its likeliest reaction that leaves its central atom there. It has a range where a product can fall back or carry that atom off, or where the whole molecule, if it ignored its neighbours, would fill most sites but leaves within a second, as the further step that uses that state up takes a second or no time. Where r²SCAN+rVV10 has a by-product leave within that second, its calculated exit is the further step, and gives no range.", "log10_of_the_precursor's_uptake_on_Cu(111)_over_that_on_SiOCH": {"r²SCAN+rVV10": [0.0, 0.4, 1.4], "rev-vdW-DF2": [-0.1, -0.4, -0.5], "optB88-vdW": [0.0, -0.1, -1.1], "spread": [0.1, 0.8, 2.5]}, "at_250_C": "By r²SCAN+rVV10, on Cu(111) the precursor is taken up by reacting (Co(iPr-amd)₂ → C₁₆H₃₃CoN₄* + H*, by C–H scission), at about 10^4 s⁻¹. On Cu(111) that holds only if the H that it loses doesn't return. On SiOCH the precursor is taken up by reacting (O–H* + Co(iPr-amd)₂ → O–Co(iPr-amd)* + HiPr-amd), at about 10^4 s⁻¹. Its calculated uptake is within tenfold on the two by all 3 methods. It's over 1 s⁻¹ on both by all 3 methods."}, "run_times": {"about": "Measured hours of all the calculations that this pair draws on, most of which other records share. A card is a GPU.", "programs": ["dft", "dft", "PET-MAD-S 1.6.0", "dft-python", "simple-dftd3 1.7"], "r²SCAN+rVV10": {"core_hours": 6399.11}, "rev-vdW-DF2": {"core_hours": 115.6}, "optB88-vdW": {"core_hours": 126.29}, "HSE06-D3(BJ)": {"core_hours": 44.17}, "ωB97M-V": {"core_hours": 126.48, "card_hours": 0.01}, "searches, and other runs": {"core_hours": 325.4, "card_hours": 0.05}}}